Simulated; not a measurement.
{"formula": "La2VIr3P4", "space_group": "P-4m2", "property": "magnetic moments under pressure", "method": {"name": "r²SCAN, from cells of slightly less and more volume with the shape and atoms relaxed, at 0 K", "program": "dft", "known_error": "In our tests of r²SCAN on three strongly magnetic metals, the net moment's fall with pressure was within 12% of the measured one in two of them, but three times too small in YFe₂, and in 29 crystals whose d ln m/d ln V was 1 or more, another meta-GGA found no magnetic order in half, and typically differed by a factor of two in the rest."}, "notes": ["The values leave out spin–orbit coupling.", "The remaining notes are on the crystal's structure and ground state.", "r²SCAN can give a metal moments that are too large, or that the real one lacks, and can choose the wrong order."], "structure": {"cell": {"a": 4.244, "c": 9.623}, "sites": [["La", "2g", 0, 0.5, 0.2617], ["V", "1a", 0, 0, 0], ["Ir", "1b", 0.5, 0.5, 0], ["Ir", "2g", 0, 0.5, 0.6084], ["P", "1c", 0.5, 0.5, 0.5], ["P", "1d", 0, 0, 0.5], ["P", "2g", 0, 0.5, 0.87]], "relaxed_in": "r²SCAN", "starting_structure": "a calculated one from the Alexandria database"}, "values": {"log_moment_slope_with_log_volume": 1.01, "hydrostatic_bulk_modulus_GPa": 158}, "ground_state": {"method": "r²SCAN", "program": "dft", "energy_above_hull_meV_per_atom": 24, "magnetic_order": "antiferromagnetic"}, "notes_on_the_results": {"notes": ["With 2% less and more volume (steps of 0.02 in ln V), and the shape and atoms relaxed, in the same magnetic order, the pressure changes by +3.32 and −2.99 GPa, which is a bulk modulus of 158 GPa. Each 1% of volume changes a by 0.31% and c by 0.38%.", "The integral of the spin density's size, which is 0.30 μB per atom, changes by −2.09% when squeezed and by +1.95% when stretched, so d ln m/d ln V is 1.01."]}, "run_times": {"this_property": ["r²SCAN relaxation in a fixed cell, 5 runs (20 atoms, 256 k-points, spin-polarised): from 36 s (2 steps) to 64 s (4 steps) on 16 vCPUs (AMD EPYC), summing to 4.4 min."]}}